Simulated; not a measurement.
{"formula": "BaPd2GaSb", "space_group": "P4/nmm", "property": "relaxed structure and formation energy", "method": {"name": "r²SCAN", "program": "dft", "known_error": "On compounds other than oxides and halides in our tests, it missed measured formation enthalpies by 0.06 eV per atom and volumes by 1.6% on average. Its competing phases and elements may have used any of our builds. Put on one zero, their energies agreed within 0.13 meV per atom in nine of ten, but about one magnetic run in fifty ended in another state."}, "notes": ["A learned potential took the relaxation's first steps, and DFT finished it. No distortion of lower symmetry was looked for, except any that an order of spins or orbitals brings, so the crystal may be unstable against one.", "The values with spin–orbit coupling rest on a further run, with no atom moved. All the others leave it out.", "The hull is built from a list of measured and predicted phases of these elements, in the same method. Most of those were relaxed by a learned potential and then loosely by DFT, which in a few left the potential's cell as it was.", "In our tests the cohesive energies of 22 transition metals missed by 0.4 eV per atom on average, and a compound carries its elements' errors in proportion.", "The states at the Fermi level are averaged over about 0.1 eV.", "A label such as Pd1 counts that element's sites, in the structure's order.", "Our list of phases has no other structure of this formula, so none was compared."], "structure": {"origin_choice": 2, "cell": {"a": 4.703, "c": 10.373}, "sites": [["Ba", "2c", 0.25, 0.25, 0.2489], ["Pd", "2a", 0.75, 0.25, 0], ["Pd", "2c", 0.25, 0.25, 0.6003], ["Ga", "2b", 0.75, 0.25, 0.5], ["Sb", "2c", 0.25, 0.25, 0.8671]], "relaxed_in": "r²SCAN", "before_relaxation": {"source": "a calculated one from the Open Quantum Materials Database", "space_group": "P4/nmm", "origin_choice": 2, "cell": {"a": 4.713, "c": 10.575}, "sites": [["Ba", "2c", 0.25, 0.25, 0.252], ["Pd", "2a", 0.75, 0.25, 0], ["Pd", "2c", 0.25, 0.25, 0.6076], ["Ga", "2b", 0.75, 0.25, 0.5], ["Sb", "2c", 0.25, 0.25, 0.8688]]}}, "values": {"formation_energy_eV_per_atom": -0.794, "energy_above_hull_meV_per_atom": 90, "cohesive_energy_eV_per_atom": 3.92, "band_gap_eV": 0.0, "states_at_fermi_level_per_eV_per_atom": 0.56, "unenhanced_sommerfeld_coefficient_mJ_per_K2_per_mol_of_atoms": 1.32, "density_g_per_cm3": 7.84, "volume_Å3_per_atom": 22.94, "magnetic_order": "none", "formation_energy_with_spin_orbit_eV_per_atom": -0.79, "band_gap_with_spin_orbit_eV": 0.0, "states_at_fermi_level_with_spin_orbit_per_eV_per_atom": 0.57, "dimensions_of_bonding": 3, "is_polar": false, "nearest_neighbours_Å": {"Pd–Ga": 2.57, "Pd–Sb": 2.73, "Ba–Pd": 3.49}, "neighbours": {"Ba": "9 Pd (4 at 3.49, 1 at 3.64 and 4 at 3.68 Å), 4 Ga at 3.51 Å and 4 Sb at 3.54 Å [1 more Sb at 3.96 Å]", "Pd1": "4 Sb at 2.73 Å, 4 Pd at 3.33 Å and 4 Ba at 3.49 Å", "Pd2": "4 Ga at 2.57 Å, 1 Sb at 2.77 Å and 5 Ba (1 at 3.64 and 4 at 3.68 Å)", "Ga": "4 Pd at 2.57 Å, 4 Ga at 3.33 Å and 4 Ba at 3.51 Å", "Sb": "5 Pd (4 at 2.73 and 1 at 2.77 Å) and 4 Ba at 3.54 Å [1 more Ba at 3.96 Å]"}, "lowest_mixture_of_other_formulas": [{"formula": "Pd2Ga", "space_group": "Pnma", "share_of_atoms": 0.3, "formation_energy_eV_per_atom": -0.645, "structure_is_from": "the Materials Project"}, {"formula": "Ba3Pd4Sb4", "space_group": "C2/m", "share_of_atoms": 0.275, "formation_energy_eV_per_atom": -0.961, "structure_is_from": "Alexandria"}, {"formula": "Ba5Sb4", "space_group": "Cmce", "share_of_atoms": 0.225, "formation_energy_eV_per_atom": -1.313, "structure_is_from": "the Materials Project"}, {"formula": "PdGa", "space_group": "P2_13", "share_of_atoms": 0.2, "formation_energy_eV_per_atom": -0.656, "structure_is_from": "the Materials Project"}], "energy_above_that_mixture_meV_per_atom": 90}, "notes_on_the_results": {"notes": ["The formation energy is relative to bcc Ba, fcc Pd (ferromagnetic in r²SCAN, unlike the real metal; the moments lower that metal by about 10 meV per Pd atom), α-Ga and rhombohedral Sb.", "No lower state came from starting with parallel or opposed spins."]}, "run_times": {"relaxation_and_ground_state": ["The learned potential PET-MAD, first guess at the structure, which DFT may not use (10 atoms): 15 s on 4 vCPUs (AMD EPYC).", "r²SCAN single point, 7 runs (10 atoms): from 9 s (144 k-points, light settings) to 26 s (144 k-points, spin-polarised, light settings) on 4 vCPUs, summing to 2.0 min.", "r²SCAN single point, 3 runs (20 atoms, 72 k-points, spin-polarised, light settings): 13 to 17 s each on 16 vCPUs (AMD EPYC), summing to 44 s.", "r²SCAN relaxation (10 atoms, 192 k-points, 6 steps): 11 s on 16 vCPUs (AMD EPYC).", "r²SCAN single point with band energies (10 atoms, 196 k-points, bands at 121 k-points): 14 s on 16 vCPUs (AMD EPYC).", "r²SCAN single point with density of states (10 atoms, 72 k-points, 576-point k-mesh for the density of states): 26 s on 4 vCPUs (AMD EPYC).", "r²SCAN+SOC single point with density of states (10 atoms, 72 k-points, 576-point k-mesh for the density of states): 20 s on 16 vCPUs (AMD EPYC).", "Together these used 35 vCPU-minutes."]}}